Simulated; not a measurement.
{"material": "amorphous In₇₇Zn₂₃ oxide", "nominal_atomic_percent": {"In": 32.29, "O": 58.07, "Zn": 9.64}, "how_its_cells_were_made": "The learned potential PET-MAD-S 1.6 cooled 6 melts of about 99 atoms (starting temperature 3100 to 3600 K) at 69 to 79 K/ps, with its pressure corrected to DFT's, to 45% of their starting temperature, and then to 300 K in a few ps. VASP, in r²SCAN+rVV10 without spin, then relaxed each glass's atoms and volume at 0 K. Springs kept the hot anions from pairing. So fast a quench leaves more disorder than a real glass has, and the composition may really crystallise or unmix.", "cell": "Number 6 of 6. One cell's values scatter about the glass's.", "atoms_in_the_cell": {"In": 32, "O": 57, "Zn": 9}, "structure": {"method": "A learned potential's quench, last relaxed in r²SCAN+rVV10 by our DFT code.", "cubic_cell_side_angstrom": 10.847, "positions_angstrom": {"In": [[7.11, 5.09, 0.84], [2.21, 4.27, 3.31], [2.51, 4.83, 9.06], [6.94, 0.13, 4.92], [5.84, 9.83, 8.31], [10.27, 4.5, 0.63], [3.65, 10.61, 10.74], [7.88, 6.85, 6.1], [0.59, 9.58, 0.65], [10.73, 7.47, 8.85], [1.32, 9.84, 6.57], [10.79, 4.96, 6.66], [5.41, 5.88, 8.38], [8.8, 2.11, 9.77], [5.06, 7.75, 0.29], [3.9, 0.98, 5.88], [3.28, 3.88, 6.2], [4.93, 5.97, 3.32], [4.06, 3.32, 0.77], [2.33, 8.85, 3.25], [8.29, 8.9, 10.62], [7.27, 3.1, 6.65], [5.02, 8.39, 5.57], [1.46, 1.73, 8.71], [10.24, 6.61, 3.04], [1.98, 6.59, 0.71], [9.9, 9.6, 4.22], [2.24, 6.9, 5.89], [7.08, 8.47, 2.87], [9.1, 3.9, 4.04], [1.25, 1.25, 3.82], [9.34, 1.03, 1.9]], "O": [[7.21, 3.47, 4.62], [2.44, 2.94, 10.24], [7.75, 1.69, 0.7], [2.52, 0.47, 7.46], [10.62, 9.29, 7.81], [8.29, 10.74, 3.34], [1.44, 8.26, 10.1], [8.37, 8.95, 5.62], [4.87, 2.63, 6.88], [9.38, 6.38, 7.59], [9.55, 5.85, 4.87], [0.82, 5.43, 10.23], [1.22, 6.39, 7.67], [10.29, 2.36, 3.31], [3.58, 7.4, 4.27], [4.71, 4.11, 9.64], [5.73, 3.93, 1.86], [6.11, 6.81, 1.84], [1.54, 5.08, 5.14], [8.1, 0.9, 6.42], [4.57, 1.09, 1.28], [9.34, 7.19, 10.39], [0.44, 10.57, 2.59], [3.52, 9.0, 1.42], [2.42, 2.36, 5.09], [5.22, 0.65, 9.56], [9.53, 3.41, 6.16], [3.71, 5.64, 7.21], [7.05, 5.16, 7.29], [6.57, 6.48, 10.07], [0.66, 5.18, 2.22], [9.1, 8.25, 2.72], [2.91, 10.62, 4.19], [8.8, 5.06, 2.16], [5.33, 1.34, 4.27], [4.18, 4.33, 4.28], [9.59, 10.39, 0.35], [4.41, 9.01, 9.58], [3.04, 8.56, 6.89], [1.59, 3.6, 7.62], [10.37, 2.42, 0.44], [3.37, 5.38, 1.79], [7.79, 9.85, 8.86], [6.42, 7.0, 4.54], [10.29, 1.55, 8.42], [2.39, 2.5, 2.26], [5.37, 10.37, 6.38], [0.94, 7.87, 2.0], [6.56, 9.36, 0.84], [0.88, 8.41, 4.86], [1.69, 0.33, 10.56], [8.54, 4.32, 10.28], [7.21, 2.5, 8.58], [0.08, 0.27, 5.4], [5.63, 9.56, 3.81], [3.55, 6.55, 9.97], [6.01, 7.78, 7.34]], "Zn": [[9.95, 1.57, 6.49], [8.88, 9.98, 7.28], [4.5, 0.13, 2.95], [5.64, 3.08, 3.62], [1.34, 1.99, 0.76], [6.32, 0.55, 0.44], [8.24, 5.75, 9.01], [2.91, 8.04, 8.77], [5.3, 2.45, 8.82]]}}, "density": {"method": "The volume that VASP's r²SCAN+rVV10 gave after the learned potential's quench.", "known_error": "It was 4% from the measured density (root mean square) in 45 oxide glasses and dense films.", "g_per_cm3": 6.73}, "thermal_conductivity": {"method": "Calculated by the harmonic theory of Allen and Feldman, in r²SCAN+rVV10 without spin, by our plane-wave PAW DFT code. That relaxed the cell's atoms again at its volume, to 0.003 eV/Å, and found its force constants by perturbation theory, at 500 eV and Γ. They were interpolated to 4×4×4 wavevectors, with the long-ranged forces of the Born charges. A mode's diffusivity sums its couplings to the others by the heat flux, and we gave that sum's delta function a Gaussian's standard deviation of 0.96 meV, which is four spacings of the lower half of the modes. The modes have Bose–Einstein statistics, and the structure is frozen at every temperature. Anharmonicity, the long free paths of sound waves, any electrons' heat and a film's interfaces are left out.", "known_error": "It usually reads low, and it failed its check on films. For about 55 bulk oxide glasses at room temperature, it gave a median 0.8 of the measured value, and 0.65 to 1.1 for eight in ten. About a quarter of those were measured as diffusivities, which we multiplied by our own heat capacities. For 19 oxide and nitride films the median was 0.8 too, but that range was 0.5 to 1.6, and it predicted the changes between one laboratory's films no better than assuming none. In–Zn and In–Ga–Zn oxides read 0.45 to 0.75, and no oxide of Hf or Zr could be checked. Other temperatures are nearly unchecked, and the cold values can be much lower still, as Si₃N₄'s was at 100 K.", "at_300_k_w_per_m_k": 0.793, "along_x_y_and_z_at_300_k_w_per_m_k": [0.783, 0.757, 0.839], "by_temperature_w_per_m_k": {"100 K": 0.476, "150 K": 0.607, "200 K": 0.695, "250 K": 0.753, "300 K": 0.793, "400 K": 0.84, "500 K": 0.865, "600 K": 0.879}}, "dielectric_response": {"method": "Perturbation theory in r²SCAN+rVV10 by our DFT code, on a shifted 2×2×2 mesh, with the ions' part from the harmonic modes at Γ. One soft mode can dominate that part in a cell.", "known_error": "These weren't themselves checked against measurements. In 356 oxide cells both constants were a median 2% above those of a method in VASP, whose static constant erred by about 25% against measured oxides. That one was 1.6 to 1.8 times too high for five of nine films with much La or Zr, and only 0.4 to 0.6 of the four highest measured constants, those of Nb₂O₅, SrTa₂O₆, LaLuO₃ and a bismuth borate.", "electronic_dielectric_constant": 4.58, "static_dielectric_constant": 17.1, "mean_born_charges_e": {"In": 3.25, "O": -2.16, "Zn": 2.14}}, "run_times": ["r²SCAN+rVV10 relaxation, perturbation theory with a field and Allen–Feldman sums in our DFT code (98 atoms): 712 s on 16 vCPUs (AMD EPYC)."]}